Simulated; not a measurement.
{"formula": "ScZn17Al", "space_group": "R3m", "property": "electric field gradients and quadrupole couplings", "method": {"name": "r²SCAN", "program": "dft", "known_error": "In our tests on 74 crystals, 83 quadrupole couplings of various elements lay typically 10% from the measured ones, and within 25% four times in five, though small ones can be far off."}, "notes": ["The gradients are for atoms at rest. Vzz is the tensor's principal value of largest size. A coupling is the size of eQVzz/h, for the isotope's tabulated quadrupole moment Q (Stone, IAEA, INDC(NDS)-0833, 2021). A site's number counts its element's sites in the structure's order."], "caution": "Some of these results are doubtful; see the notes after them.", "values": {"sites": {"Sc": {"Vzz_1e21_V_per_m2": 0.97, "asymmetry": 0.0, "isotope": "45Sc", "quadrupole_coupling_size_MHz": 5.14, "highest_NQR_line_MHz": 1.1}, "Zn1": {"Vzz_1e21_V_per_m2": -2.33, "asymmetry": 0.0, "isotope": "67Zn", "quadrupole_coupling_size_MHz": 6.86, "highest_NQR_line_MHz": 2.06}, "Zn2": {"Vzz_1e21_V_per_m2": null}, "Zn3": {"Vzz_1e21_V_per_m2": 0.91, "asymmetry": 0.66, "isotope": "67Zn", "quadrupole_coupling_size_MHz": 2.69, "highest_NQR_line_MHz": 0.753}, "Zn4": {"Vzz_1e21_V_per_m2": 2.64, "asymmetry": 0.19, "isotope": "67Zn", "quadrupole_coupling_size_MHz": 7.79, "highest_NQR_line_MHz": 2.32}, "Zn5": {"Vzz_1e21_V_per_m2": 2.55, "asymmetry": 0.43, "isotope": "67Zn", "quadrupole_coupling_size_MHz": 7.53, "highest_NQR_line_MHz": 2.18}, "Zn6": {"Vzz_1e21_V_per_m2": 3.72, "asymmetry": 0.46, "isotope": "67Zn", "quadrupole_coupling_size_MHz": 11.0, "highest_NQR_line_MHz": 3.17}, "Al": {"Vzz_1e21_V_per_m2": 0.38, "asymmetry": 0.0, "Vzz_axis": "along c", "isotope": "27Al", "quadrupole_coupling_size_MHz": 1.33, "highest_NQR_line_MHz": 0.4}}}, "structure": {"cell": {"a": 8.667, "c": 13.217}, "sites": [["Sc", "3a", 0, 0, 0.0001], ["Zn", "3a", 0, 0, 0.2364], ["Zn", "3a", 0, 0, 0.433], ["Zn", "9b", 0.1638, 0.8362, 0.1593], ["Zn", "9b", 0.1662, 0.8338, 0.8316], ["Zn", "9b", 0.1678, 0.8322, 0.5127], ["Zn", "18c", 0.0049, 0.3522, 0.0005], ["Al", "3a", 0, 0, 0.7523]], "relaxed_in": "r²SCAN", "starting_structure": "a calculated one from the Alexandria database"}, "ground_state": {"method": "r²SCAN", "program": "dft", "energy_above_hull_meV_per_atom": 37, "magnetic_order": "none"}, "notes_on_the_results": {"notes": ["In 10²¹ V/m², Vzz comes out as −0.13 (asymmetry 0.00) at Zn2. That isn't given as a value, since it changes much with the k-points.", "At Al, a coarser mesh of k-points changes the gradient by 5%.", "By Löwdin's projections, Al's p orbital along the axis of Vzz holds 1.06 electrons, and the two across it 1.13 each on average. These counts move charge from anions to cations, so they compare only between sites with like neighbours, and to about 0.03 electron. In our tests an imbalance of under 0.2 electron followed the gradient poorly.", "At Sc, Zn1, Zn3, Zn4, Zn5 and Zn6, a coarser mesh of k-points may change the gradient by up to a quarter, or by 0.04 × 10²¹ V/m² where it is small."]}, "run_times": {"this_property": ["r²SCAN single point with electric field gradients, 2 runs (19 atoms): 19 s (400 k-points) and 34 s (704 k-points) on 16 vCPUs (AMD EPYC).", "r²SCAN single point (19 atoms, 400 k-points): 29 s on 16 vCPUs (AMD EPYC).", "Together these used 22 vCPU-minutes."]}}